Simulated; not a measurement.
{"formula": "ReSbOF9", "space_group": "P2_1/c", "property": "orbital make-up of the electronic states", "method": {"name": "r²SCAN+rVV10, with Löwdin's projections of the states", "program": "our DFT code", "known_error": "In our tests on 61 crystals, our DFT code and VASP agreed within 0.05 eV on a centre and 1 point on a share nine times in ten, but another choice of orbitals often changes a share by 10 to 60% of itself, and typically moves a centre by 0.1 eV, or by 0.3 for an early metal's d and 0.7 for a metal's p."}, "notes": ["Our DFT code projects the states on free atoms' orbitals, made orthogonal by Löwdin's method, and our own script averages over energy, so counts and shares are approximate.", "A shell's centre is the mean energy of the middle 80% of its filled states, over all its element's atoms, and its marks are the means around their 10% and 90% points. Its count includes its share of the bonds, so a formally empty shell has one too.", "What a shell has below the lowest energy that is counted, as in the 2s bands of N, O and F, is left out, so its count can be short.", "Energies are from the valence-band top, and states are counted down to −12 eV, or −17 for Sb 5s. A shell may have gaps between its marks, so its centre is a mean and needn't be a level. Weight in a distant band can pull a mark far out, and the centre too.", "The shares of the highest filled and the lowest empty state are means over any states that are degenerate with them. Those within 0.3 eV can differ, since a flatter band nearby can outweigh that state.", "The rest of the states lies in shells that aren't named, such as most elements' outer s, or in no orbital, as between the atoms. Most metals' empty p shells aren't projected on, so their neighbours' counts and shares take in part of that weight.", "These states are calculated without spin–orbit coupling, which would split Re 5d and Sb 5p.", "The remaining notes are on the crystal's structure and ground state.", "Without a U, the gap in r²SCAN+rVV10 of a compound with moments on an open d shell can be several times too narrow.", "With spin–orbit coupling a gap in r²SCAN+rVV10 is usually too narrow, so it needn't be nearer the real one than the gap without.", "The magnetic orders were compared without spin–orbit coupling, which is strong on Re, and can change which is lowest.", "r²SCAN+rVV10 can choose the wrong magnetic order, or give one to a crystal that really has none."], "caution": "The crystal's structure or ground state is in some doubt; see the notes after the results.", "values": {"filled_shells": {"Re 5d": {"electrons_per_atom": 3.9, "centre_eV": -6.14, "lower_mark_eV": -7.7, "upper_mark_eV": -0.5}, "Sb 5s": {"electrons_per_atom": 0.6, "centre_eV": -10.08, "lower_mark_eV": -10.2, "upper_mark_eV": -8.2}, "Sb 5p": {"electrons_per_atom": 0.8, "centre_eV": -6.68, "lower_mark_eV": -8.0, "upper_mark_eV": -4.9}, "O 2p": {"electrons_per_atom": 4.3, "centre_eV": -5.03, "lower_mark_eV": -7.2, "upper_mark_eV": -3.5}, "F 2p": {"electrons_per_atom": 5.5, "centre_eV": -4.82, "lower_mark_eV": -7.4, "upper_mark_eV": -3.5}}, "shares_within_0.3_eV_of_the_valence_band_top_percent": {"Re 5d": 60, "F 2p": 37, "the rest": 2}, "shares_within_0.3_eV_of_the_conduction_band_bottom_percent": {"Re 5d": 61, "F 2p": 19, "O 2p": 15, "Sb 5s": 1, "the rest": 2}, "shares_of_the_highest_filled_state_percent": {"Re 5d": 61, "F 2p": 37, "the rest": 2}, "shares_of_the_lowest_empty_state_percent": {"Re 5d": 54, "O 2p": 28, "F 2p": 13, "Sb 5s": 2, "the rest": 3}}, "structure": {"cell": {"a": 5.369, "b": 9.815, "c": 12.208, "beta": 98.66}, "sites": [["Re", "4e", 0.1633, 0.0222, 0.2885], ["Sb", "4e", 0.4878, 0.7398, 0.5033], ["O", "4e", -0.0088, 0.156, 0.2472], ["F", "4e", 0.0569, 0.0851, 0.6464], ["F", "4e", 0.113, 0.589, 0.6667], ["F", "4e", 0.226, 0.6648, 0.0527], ["F", "4e", 0.2266, 0.1806, 0.0517], ["F", "4e", 0.2928, 0.5912, 0.4497], ["F", "4e", 0.2948, 0.091, 0.4424], ["F", "4e", 0.3969, 0.1744, 0.8547], ["F", "4e", 0.4104, 0.6527, 0.8679], ["F", "4e", 0.4812, 0.0621, 0.2559]], "relaxed_in": "r²SCAN+rVV10", "starting_structure": "a calculated one from the Materials Project"}, "ground_state": {"method": "r²SCAN+rVV10", "program": "our DFT code", "energy_above_hull_meV_per_atom": 6, "magnetic_order": "antiferromagnetic", "kind_of_order_is_decided_in_this_method": false}, "notes_on_the_results": {"notes": ["The remaining notes are on the crystal's structure and ground state.", "The magnetic order is undecided, since the lowest states are too close to rank with confidence.", "The ground state's band edges weren't searched for again with spin–orbit coupling, so its gap with that may be too wide."]}, "run_times": {"this_property": ["Our DFT code, r²SCAN+rVV10 single point with density of states (48 atoms, 45 k-points, 330-point k-mesh for the density of states, spin-polarised): 19 min on 16 vCPUs (Intel Xeon)."]}}